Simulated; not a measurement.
{"material": "amorphous Ta₂O₅ on 3C-SiC", "family": "amorphous insulators on silicon, germanium and other cubic channels", "design": {"channel": "3C-SiC", "host": "Ta", "guest": null, "share": 0.4, "nitrogen": 0}, "what": "one periodic stack of amorphous Ta₂O₅ and 3C-SiC(001), with two interfaces", "formula": "Ta22C60O75Si70", "method": "A stack is periodic, with two abrupt interfaces on 3C-SiC(001), and has no native oxide, interlayer, hydrogen or fixed charge. Both of the channel's faces end in Si. The insulator has just enough extra anions to take the electrons of the faces' cut bonds. The insulator was melted and quenched between the faces by the learned potential PET-MAD, with every mass set to 25 u, under restraints that keep the channel whole, its back bonds free of anions, the anions apart and the film unpolarised. Then r²SCAN relaxed it for up to about eight steps at one k-point, with the channel's inner planes held, and lined up the two sides by the potentials at their atoms. The insulator's edges are medians over 6 cells of the glass alone, which PET-MAD quenched and r²SCAN relaxed. They are from PBE0 with 1/ε∞ of exact exchange, in one snapshot of PET-MAD's zero-point and 300 K vibrations. The channel's edges are HSE06's at r²SCAN's lattice, with the valence edge raised as spin–orbit coupling raises r²SCAN's. The code is our DFT code, but for the channel's lattice and spin–orbit shift and the glass's ε∞, which are VASP's.", "check_against_measurements": {"summary": "This method failed its check, against internal photoemission from one group on 12 channels and photoemission from seven groups on silicon. Between channels, a change in the insulator's conduction edge over the channel's valence edge was 0.68 eV off (root mean square), where 0.5 was allowed and predicting no change gives 0.70. A change of insulator was 0.69 eV off for electrons, against 0.64, and 0.87 for holes, against 0.92. Without silica, both were about twice as far off as predicting no change. Against internal photoemission, the conduction edges of insulators other than silica lay 0.5 eV too low on silicon, on average, and 0.5 eV too high on germanium. Barriers for holes were 0.7 eV too high on average, and Al₂O₃'s and HfO₂'s on silicon 0.9 to 2.3 eV too high. Nine of the alloy channels weren't compared, SiGe among them. The channel's gap, which the barrier for electrons subtracts, is unchecked, as are the density, the permittivity and the bonds.", "properties": {}}, "caveats": ["The potential feels no long-range field, and it sets where the ions near the interface end up, and so the interface's dipole. Melting eight pairs again in r²SCAN moved their mean barriers by up to 0.7 eV, and the standard errors leave that out.", "A stack has a gap if r²SCAN gives it over 0.3 eV at its one k-point. The others are averaged in, and the mean is unsound if they are the majority.", "By our own rule, a cell is partly crystallised if its cations' strongest Bragg peak is over half a perfect crystal's. Glassy ones have 0.15 to 0.4 of it, and some lie between.", "The hybrid's gaps of these glasses can miss those of real films by about 2 eV either way. Silica's is 9.9 eV against a measured 8.9 (Afanas'ev and Stesmans, 2000)."], "this_stack": {"electron_barrier_ev": 1.235, "hole_barrier_ev": 2.223, "r2scan_gap_at_one_k_point_ev": 2.428}, "mean_of_all_stacks": {"electron_barrier_ev": 1.154, "hole_barrier_ev": 2.304, "percent_with_a_gap": 100.0}, "partly_crystallised": false, "strongest_bragg_peak_of_the_cations": 0.29, "mean_atom_of_the_channel_faces": {"bonds_to_insulator_anions": 2.05, "bonds_to_insulator_cations": 0.0, "bonds_along_the_face": 0.0, "share_with_under_four_bonds": 0.0}, "largest_force_left_ev_angstrom": 0.41, "quench_ps": 13.8, "structure_from_learned_potential": {"lattice_angstrom": [[8.708, 4.354, 0.0], [-4.354, 8.708, 0.0], [0.0, 0.0, 30.942]], "sites_fractional": [["Si", 0.9894, 0.9974, 0.4196], ["Si", 0.2777, 0.094, 0.4207], ["Si", 0.173, 0.3885, 0.4216], ["Si", 0.5275, 0.519, 0.4301], ["Si", 0.4, 0.8, 0.4209], ["Si", 0.697, 0.9005, 0.4213], ["Si", 0.6081, 0.1908, 0.4297], ["Si", 0.8878, 0.3003, 0.4156], ["Si", 0.8169, 0.606, 0.4194], ["Si", 0.1058, 0.7024, 0.4203], ["C", 0.2396, 0.2484, 0.3868], ["C", 0.3448, 0.9491, 0.3866], ["C", 0.4546, 0.6479, 0.3887], ["C", 0.5452, 0.351, 0.3944], ["C", 0.6461, 0.0516, 0.3879], ["C", 0.7531, 0.7527, 0.3863], ["C", 0.8525, 0.4549, 0.3838], ["C", 0.9443, 0.1479, 0.3847], ["C", 0.0493, 0.8493, 0.3859], ["C", 0.1517, 0.5467, 0.3877], ["Si", 0.0952, 0.1983, 0.3504], ["Si", 0.1987, 0.899, 0.351], ["Si", 0.3045, 0.597, 0.3529], ["Si", 0.3989, 0.3018, 0.3548], ["Si", 0.4975, 0.0014, 0.3524], ["Si", 0.6014, 0.7, 0.352], ["Si", 0.6951, 0.4004, 0.353], ["Si", 0.7938, 0.0986, 0.3512], ["Si", 0.9, 0.8006, 0.351], ["Si", 0.0021, 0.501, 0.3503], ["C", 0.15, 0.05, 0.3166], ["C", 0.45, 0.15, 0.3166], ["C", 0.35, 0.45, 0.3166], ["C", 0.65, 0.55, 0.3166], ["C", 0.55, 0.85, 0.3166], ["C", 0.85, 0.95, 0.3166], ["C", 0.75, 0.25, 0.3166], ["C", 0.05, 0.35, 0.3166], ["C", 0.95, 0.65, 0.3166], ["C", 0.25, 0.75, 0.3166], ["Si", 0.0, 0.0, 0.2814], ["Si", 0.3, 0.1, 0.2814], ["Si", 0.2, 0.4, 0.2814], ["Si", 0.5, 0.5, 0.2814], ["Si", 0.4, 0.8, 0.2814], ["Si", 0.7, 0.9, 0.2814], ["Si", 0.6, 0.2, 0.2814], ["Si", 0.9, 0.3, 0.2814], ["Si", 0.8, 0.6, 0.2814], ["Si", 0.1, 0.7, 0.2814], ["C", 0.25, 0.25, 0.2463], ["C", 0.35, 0.95, 0.2463], ["C", 0.45, 0.65, 0.2463], ["C", 0.55, 0.35, 0.2463], ["C", 0.65, 0.05, 0.2463], ["C", 0.75, 0.75, 0.2463], ["C", 0.85, 0.45, 0.2463], ["C", 0.95, 0.15, 0.2463], ["C", 0.05, 0.85, 0.2463], ["C", 0.15, 0.55, 0.2463], ["Si", 0.1, 0.2, 0.2111], ["Si", 0.2, 0.9, 0.2111], ["Si", 0.3, 0.6, 0.2111], ["Si", 0.4, 0.3, 0.2111], ["Si", 0.5, 1.0, 0.2111], ["Si", 0.6, 0.7, 0.2111], ["Si", 0.7, 0.4, 0.2111], ["Si", 0.8, 0.1, 0.2111], ["Si", 0.9, 0.8, 0.2111], ["Si", 1.0, 0.5, 0.2111], ["C", 0.15, 0.05, 0.1759], ["C", 0.45, 0.15, 0.1759], ["C", 0.35, 0.45, 0.1759], ["C", 0.65, 0.55, 0.1759], ["C", 0.55, 0.85, 0.1759], ["C", 0.85, 0.95, 0.1759], ["C", 0.75, 0.25, 0.1759], ["C", 0.05, 0.35, 0.1759], ["C", 0.95, 0.65, 0.1759], ["C", 0.25, 0.75, 0.1759], ["Si", 0.0, 0.0, 0.1407], ["Si", 0.3, 0.1, 0.1407], ["Si", 0.2, 0.4, 0.1407], ["Si", 0.5, 0.5, 0.1407], ["Si", 0.4, 0.8, 0.1407], ["Si", 0.7, 0.9, 0.1407], ["Si", 0.6, 0.2, 0.1407], ["Si", 0.9, 0.3, 0.1407], ["Si", 0.8, 0.6, 0.1407], ["Si", 0.1, 0.7, 0.1407], ["C", 0.25, 0.25, 0.1055], ["C", 0.35, 0.95, 0.1055], ["C", 0.45, 0.65, 0.1055], ["C", 0.55, 0.35, 0.1055], ["C", 0.65, 0.05, 0.1055], ["C", 0.75, 0.75, 0.1055], ["C", 0.85, 0.45, 0.1055], ["C", 0.95, 0.15, 0.1055], ["C", 0.05, 0.85, 0.1055], ["C", 0.15, 0.55, 0.1055], ["Si", 0.0993, 0.2015, 0.0708], ["Si", 0.1981, 0.9033, 0.0712], ["Si", 0.2978, 0.6045, 0.0713], ["Si", 0.4026, 0.3037, 0.0695], ["Si", 0.5008, 0.0026, 0.0712], ["Si", 0.5986, 0.699, 0.0709], ["Si", 0.6956, 0.3966, 0.0686], ["Si", 0.7999, 0.0977, 0.0702], ["Si", 0.9014, 0.7975, 0.0711], ["Si", 0.9999, 0.4992, 0.0707], ["C", 0.1489, 0.0529, 0.0358], ["C", 0.4539, 0.1521, 0.034], ["C", 0.3472, 0.4578, 0.036], ["C", 0.643, 0.5479, 0.0329], ["C", 0.5503, 0.8519, 0.0377], ["C", 0.8528, 0.9454, 0.0363], ["C", 0.7465, 0.2438, 0.0327], ["C", 0.0491, 0.3501, 0.0351], ["C", 0.9495, 0.6476, 0.0356], ["C", 0.2471, 0.7561, 0.0363], ["Si", 0.0, 0.9989, 0.0016], ["Si", 0.2978, 0.1081, 0.0023], ["Si", 0.1994, 0.4049, 0.0016], ["Si", 0.4781, 0.5357, 0.9988], ["Si", 0.3949, 0.8217, 0.0036], ["Si", 0.7053, 0.8821, 0.0035], ["Si", 0.608, 0.1664, 0.9959], ["Si", 0.9001, 0.2963, 0.0008], ["Si", 0.8004, 0.5931, 0.0013], ["Si", 0.0994, 0.702, 0.0017], ["Ta", 0.5729, 0.2004, 0.8046], ["Ta", 0.4743, 0.1102, 0.515], ["O", 0.9838, 0.5844, 0.5965], ["O", 0.4984, 0.1693, 0.6481], ["O", 0.4045, 0.7535, 0.8771], ["O", 0.2895, 0.6537, 0.7304], ["O", 0.7704, 0.3396, 0.5856], ["Ta", 0.2765, 0.1461, 0.7502], ["O", 0.7532, 0.7401, 0.9772], ["O", 0.8697, 0.1053, 0.7372], ["O", 0.3525, 0.1948, 0.81], ["O", 0.9437, 0.5789, 0.6881], ["O", 0.7217, 0.0578, 0.6685], ["O", 0.6194, 0.5241, 0.5438], ["O", 0.7357, 0.5674, 0.6304], ["O", 0.0498, 0.8505, 0.9774], ["O", 0.5568, 0.1369, 0.5705], ["O", 0.2152, 0.1927, 0.6094], ["O", 0.951, 0.1473, 0.9769], ["Ta", 0.7593, 0.4905, 0.686], ["O", 0.0559, 0.8929, 0.7153], ["Ta", 0.4789, 0.3405, 0.9061], ["Ta", 0.3378, 0.3104, 0.6431], ["O", 0.769, 0.2314, 0.8085], ["O", 0.3038, 0.9378, 0.5955], ["Ta", 0.4599, 0.838, 0.5807], ["O", 0.5037, 0.698, 0.7801], ["Ta", 0.0778, 0.5903, 0.6463], ["O", 0.1814, 0.7503, 0.6529], ["O", 0.7983, 0.7364, 0.5587], ["O", 0.8439, 0.8229, 0.7651], ["O", 0.3311, 0.5379, 0.818], ["O", 0.9615, 0.6516, 0.4454], ["Ta", 0.2418, 0.3666, 0.8207], ["Ta", 0.7931, 0.5338, 0.5693], ["O", 0.217, 0.4663, 0.5477], ["O", 0.4082, 0.1411, 0.4493], ["O", 0.8072, 0.0687, 0.5894], ["Ta", 0.4346, 0.5094, 0.7439], ["Ta", 0.6837, 0.195, 0.614], ["O", 0.4012, 0.6608, 0.5708], ["O", 0.0195, 0.343, 0.4459], ["Ta", 0.5399, 0.0297, 0.6913], ["O", 0.6255, 0.1074, 0.4776], ["Ta", 0.243, 0.8243, 0.7083], ["O", 0.6735, 0.7367, 0.8394], ["O", 0.0203, 0.9282, 0.578], ["O", 0.6186, 0.5644, 0.7194], ["O", 0.5553, 0.2132, 0.8639], ["Ta", 0.9229, 0.2617, 0.7738], ["Ta", 0.1642, 0.0587, 0.5695], ["O", 0.847, 0.947, 0.4454], ["O", 0.0597, 0.2103, 0.5381], ["O", 0.1825, 0.433, 0.6511], ["Ta", 0.6589, 0.8257, 0.7856], ["O", 0.3001, 0.3384, 0.8809], ["O", 0.5755, 0.2356, 0.95], ["O", 0.9216, 0.4734, 0.5234], ["O", 0.0495, 0.3676, 0.8161], ["O", 0.4497, 0.4523, 0.9554], ["O", 0.6241, 0.8676, 0.6118], ["O", 0.7156, 0.3191, 0.6665], ["O", 0.4446, 0.6873, 0.9774], ["O", 0.4478, 0.539, 0.4762], ["O", 0.5025, 0.1368, 0.7412], ["O", 0.0982, 0.1599, 0.77], ["Ta", 0.8626, 0.9305, 0.7122], ["O", 0.2789, 0.0621, 0.5212], ["O", 0.8498, 0.4456, 0.9768], ["O", 0.6482, 0.8878, 0.7218], ["O", 0.3469, 0.9634, 0.9773], ["O", 0.5404, 0.3838, 0.7823], ["O", 0.4409, 0.3022, 0.5191], ["O", 0.1314, 0.0481, 0.4451], ["O", 0.8754, 0.8381, 0.6554], ["O", 0.4318, 0.3944, 0.599], ["Ta", 0.4941, 0.6418, 0.8446], ["O", 0.4983, 0.907, 0.5276], ["O", 0.2924, 0.9522, 0.754], ["O", 0.2721, 0.174, 0.6918], ["O", 0.684, 0.56, 0.4474], ["O", 0.6606, 0.017, 0.9763], ["Ta", 0.4267, 0.4855, 0.537], ["Ta", 0.8318, 0.878, 0.5979], ["O", 0.279, 0.3705, 0.7579], ["O", 0.4027, 0.8957, 0.6786], ["O", 0.4213, 0.42, 0.6913], ["O", 0.7563, 0.2688, 0.4437], ["Ta", 0.0871, 0.381, 0.5142], ["O", 0.8652, 0.394, 0.7375], ["O", 0.1494, 0.5532, 0.9774], ["O", 0.5602, 0.4881, 0.8782], ["O", 0.2338, 0.4013, 0.4694], ["O", 0.2507, 0.7523, 0.4455], ["O", 0.2497, 0.2554, 0.9773], ["O", 0.6085, 0.9985, 0.8041], ["O", 0.5489, 0.847, 0.4442]]}, "structure_after_r2scan": {"lattice_angstrom": [[8.708, 4.354, 0.0], [-4.354, 8.708, 0.0], [0.0, 0.0, 30.942]], "sites_fractional": [["Si", 0.9949, 0.9986, 0.4194], ["Si", 0.2848, 0.0963, 0.4205], ["Si", 0.1753, 0.39, 0.4205], ["Si", 0.5325, 0.5185, 0.429], ["Si", 0.4016, 0.7999, 0.4203], ["Si", 0.6998, 0.903, 0.4214], ["Si", 0.6105, 0.1895, 0.4275], ["Si", 0.8925, 0.3016, 0.4171], ["Si", 0.8203, 0.6073, 0.4183], ["Si", 0.1074, 0.7029, 0.4195], ["C", 0.2426, 0.2491, 0.3868], ["C", 0.3477, 0.9502, 0.3867], ["C", 0.4554, 0.647, 0.3888], ["C", 0.5474, 0.3514, 0.3939], ["C", 0.6487, 0.051, 0.3866], ["C", 0.7543, 0.754, 0.3862], ["C", 0.8556, 0.454, 0.384], ["C", 0.9468, 0.1493, 0.3853], ["C", 0.0519, 0.8504, 0.3856], ["C", 0.1524, 0.5472, 0.387], ["Si", 0.0969, 0.1989, 0.3506], ["Si", 0.2006, 0.9, 0.3511], ["Si", 0.3049, 0.5972, 0.3527], ["Si", 0.4003, 0.3023, 0.3544], ["Si", 0.4994, 0.0013, 0.3521], ["Si", 0.6027, 0.7004, 0.3522], ["Si", 0.6977, 0.4007, 0.3531], ["Si", 0.7968, 0.0994, 0.3512], ["Si", 0.9014, 0.8016, 0.351], ["Si", 0.0029, 0.5009, 0.3501], ["C", 0.15, 0.05, 0.3166], ["C", 0.45, 0.15, 0.3166], ["C", 0.35, 0.45, 0.3166], ["C", 0.65, 0.55, 0.3166], ["C", 0.55, 0.85, 0.3166], ["C", 0.85, 0.95, 0.3166], ["C", 0.75, 0.25, 0.3166], ["C", 0.05, 0.35, 0.3166], ["C", 0.95, 0.65, 0.3166], ["C", 0.25, 0.75, 0.3166], ["Si", 0.0, 0.0, 0.2814], ["Si", 0.3, 0.1, 0.2814], ["Si", 0.2, 0.4, 0.2814], ["Si", 0.5, 0.5, 0.2814], ["Si", 0.4, 0.8, 0.2814], ["Si", 0.7, 0.9, 0.2814], ["Si", 0.6, 0.2, 0.2814], ["Si", 0.9, 0.3, 0.2814], ["Si", 0.8, 0.6, 0.2814], ["Si", 0.1, 0.7, 0.2814], ["C", 0.25, 0.25, 0.2463], ["C", 0.35, 0.95, 0.2463], ["C", 0.45, 0.65, 0.2463], ["C", 0.55, 0.35, 0.2463], ["C", 0.65, 0.05, 0.2463], ["C", 0.75, 0.75, 0.2463], ["C", 0.85, 0.45, 0.2463], ["C", 0.95, 0.15, 0.2463], ["C", 0.05, 0.85, 0.2463], ["C", 0.15, 0.55, 0.2463], ["Si", 0.1, 0.2, 0.2111], ["Si", 0.2, 0.9, 0.2111], ["Si", 0.3, 0.6, 0.2111], ["Si", 0.4, 0.3, 0.2111], ["Si", 0.5, 1.0, 0.2111], ["Si", 0.6, 0.7, 0.2111], ["Si", 0.7, 0.4, 0.2111], ["Si", 0.8, 0.1, 0.2111], ["Si", 0.9, 0.8, 0.2111], ["Si", 1.0, 0.5, 0.2111], ["C", 0.15, 0.05, 0.1759], ["C", 0.45, 0.15, 0.1759], ["C", 0.35, 0.45, 0.1759], ["C", 0.65, 0.55, 0.1759], ["C", 0.55, 0.85, 0.1759], ["C", 0.85, 0.95, 0.1759], ["C", 0.75, 0.25, 0.1759], ["C", 0.05, 0.35, 0.1759], ["C", 0.95, 0.65, 0.1759], ["C", 0.25, 0.75, 0.1759], ["Si", 0.0, 0.0, 0.1407], ["Si", 0.3, 0.1, 0.1407], ["Si", 0.2, 0.4, 0.1407], ["Si", 0.5, 0.5, 0.1407], ["Si", 0.4, 0.8, 0.1407], ["Si", 0.7, 0.9, 0.1407], ["Si", 0.6, 0.2, 0.1407], ["Si", 0.9, 0.3, 0.1407], ["Si", 0.8, 0.6, 0.1407], ["Si", 0.1, 0.7, 0.1407], ["C", 0.25, 0.25, 0.1055], ["C", 0.35, 0.95, 0.1055], ["C", 0.45, 0.65, 0.1055], ["C", 0.55, 0.35, 0.1055], ["C", 0.65, 0.05, 0.1055], ["C", 0.75, 0.75, 0.1055], ["C", 0.85, 0.45, 0.1055], ["C", 0.95, 0.15, 0.1055], ["C", 0.05, 0.85, 0.1055], ["C", 0.15, 0.55, 0.1055], ["Si", 0.0996, 0.2008, 0.0705], ["Si", 0.1984, 0.9023, 0.071], ["Si", 0.2982, 0.6034, 0.071], ["Si", 0.4028, 0.303, 0.0693], ["Si", 0.5012, 0.0013, 0.071], ["Si", 0.5983, 0.6979, 0.0707], ["Si", 0.6963, 0.3962, 0.0688], ["Si", 0.8009, 0.0965, 0.0705], ["Si", 0.9017, 0.7969, 0.0709], ["Si", 0.0001, 0.4988, 0.0705], ["C", 0.1494, 0.0519, 0.0356], ["C", 0.455, 0.1515, 0.0335], ["C", 0.3477, 0.4563, 0.0353], ["C", 0.6427, 0.5462, 0.0326], ["C", 0.55, 0.8499, 0.0374], ["C", 0.8528, 0.9444, 0.0362], ["C", 0.7489, 0.2427, 0.0337], ["C", 0.0493, 0.3494, 0.035], ["C", 0.9493, 0.6469, 0.0353], ["C", 0.2473, 0.7547, 0.0361], ["Si", 0.0002, 0.9978, 0.0015], ["Si", 0.2983, 0.1063, 0.002], ["Si", 0.1989, 0.4037, 0.0013], ["Si", 0.4786, 0.5325, 0.9982], ["Si", 0.3951, 0.8186, 0.0032], ["Si", 0.7054, 0.8803, 0.0034], ["Si", 0.6138, 0.1643, 0.9977], ["Si", 0.9005, 0.2951, 0.001], ["Si", 0.8002, 0.5918, 0.0013], ["Si", 0.0993, 0.7012, 0.0015], ["Ta", 0.6508, 0.1887, 0.8087], ["Ta", 0.4989, 0.1022, 0.5133], ["O", 0.044, 0.5789, 0.5951], ["O", 0.5672, 0.1531, 0.6495], ["O", 0.4306, 0.7483, 0.8693], ["O", 0.3674, 0.6294, 0.7307], ["O", 0.8135, 0.3601, 0.5737], ["Ta", 0.3724, 0.1242, 0.7474], ["O", 0.7526, 0.7384, 0.9769], ["O", 0.9768, 0.072, 0.7419], ["O", 0.4448, 0.1758, 0.8072], ["O", 0.0169, 0.5457, 0.6866], ["O", 0.8256, 0.0174, 0.6729], ["O", 0.671, 0.5535, 0.5412], ["O", 0.8006, 0.5575, 0.6307], ["O", 0.0499, 0.8496, 0.9771], ["O", 0.5841, 0.124, 0.5674], ["O", 0.2853, 0.1951, 0.6079], ["O", 0.9506, 0.1462, 0.9769], ["Ta", 0.8306, 0.4665, 0.6842], ["O", 0.1253, 0.8428, 0.7208], ["Ta", 0.5173, 0.341, 0.9068], ["Ta", 0.4103, 0.3016, 0.6459], ["O", 0.8538, 0.2121, 0.8093], ["O", 0.3386, 0.9309, 0.5949], ["Ta", 0.5002, 0.8381, 0.5853], ["O", 0.5785, 0.6768, 0.7803], ["Ta", 0.1439, 0.5829, 0.644], ["O", 0.2495, 0.74, 0.6534], ["O", 0.8423, 0.7648, 0.5713], ["O", 0.9116, 0.7963, 0.7725], ["O", 0.4124, 0.5047, 0.8129], ["O", 0.9632, 0.6542, 0.4443], ["Ta", 0.2996, 0.3365, 0.8147], ["Ta", 0.8463, 0.5593, 0.5685], ["O", 0.2773, 0.4677, 0.5479], ["O", 0.4192, 0.1464, 0.4486], ["O", 0.831, 0.0894, 0.5937], ["Ta", 0.5156, 0.4907, 0.7462], ["Ta", 0.7073, 0.2326, 0.6024], ["O", 0.4542, 0.6558, 0.5772], ["O", 0.0277, 0.3437, 0.4467], ["Ta", 0.6295, 0.9953, 0.6834], ["O", 0.6389, 0.0887, 0.4731], ["Ta", 0.3145, 0.7976, 0.7099], ["O", 0.7186, 0.733, 0.8449], ["O", 0.0567, 0.9574, 0.5895], ["O", 0.6978, 0.5457, 0.7192], ["O", 0.6308, 0.2271, 0.8658], ["Ta", 0.0032, 0.2438, 0.7739], ["Ta", 0.2058, 0.0699, 0.5714], ["O", 0.8524, 0.9468, 0.4444], ["O", 0.1065, 0.2253, 0.5411], ["O", 0.265, 0.4355, 0.6454], ["Ta", 0.7276, 0.8125, 0.7893], ["O", 0.3504, 0.3133, 0.8753], ["O", 0.6016, 0.2405, 0.9514], ["O", 0.9746, 0.5054, 0.522], ["O", 0.111, 0.3786, 0.8112], ["O", 0.455, 0.4475, 0.9537], ["O", 0.6577, 0.8868, 0.6238], ["O", 0.781, 0.3026, 0.6588], ["O", 0.4429, 0.6837, 0.9765], ["O", 0.4656, 0.5403, 0.4783], ["O", 0.5729, 0.1047, 0.7347], ["O", 0.2013, 0.1702, 0.7809], ["Ta", 0.9385, 0.8987, 0.7177], ["O", 0.3063, 0.0526, 0.52], ["O", 0.849, 0.4439, 0.9768], ["O", 0.7204, 0.8659, 0.7258], ["O", 0.3472, 0.9611, 0.9771], ["O", 0.6289, 0.3618, 0.7794], ["O", 0.4929, 0.3032, 0.5176], ["O", 0.1382, 0.0488, 0.4449], ["O", 0.9476, 0.8062, 0.6601], ["O", 0.5275, 0.3698, 0.6001], ["Ta", 0.5424, 0.6352, 0.8452], ["O", 0.5314, 0.8981, 0.5308], ["O", 0.3488, 0.9353, 0.7545], ["O", 0.3308, 0.1689, 0.691], ["O", 0.6882, 0.5601, 0.446], ["O", 0.6595, 0.015, 0.9765], ["Ta", 0.4834, 0.4872, 0.5371], ["Ta", 0.8768, 0.9052, 0.6115], ["O", 0.3653, 0.3495, 0.7545], ["O", 0.4703, 0.8769, 0.681], ["O", 0.4989, 0.4077, 0.6905], ["O", 0.7562, 0.27, 0.4436], ["Ta", 0.1328, 0.3966, 0.5162], ["O", 0.9315, 0.3539, 0.7328], ["O", 0.1493, 0.5525, 0.9771], ["O", 0.605, 0.4937, 0.884], ["O", 0.2513, 0.4093, 0.4664], ["O", 0.2527, 0.7505, 0.4447], ["O", 0.2497, 0.2535, 0.9772], ["O", 0.6804, 0.99, 0.8061], ["O", 0.5498, 0.8469, 0.4436]]}, "definitions": "The barrier for holes is the channel's valence edge less the insulator's, and that for electrons is the insulator's conduction edge less the channel's. By our own rule, the glass's valence edge passes over one filled level for every 20 anions, which in oxides usually puts it 0.2 to 0.7 eV under the highest, and with nitrogen can put it further. Its conduction edge passes over up to as many empty levels that are spread over fewer than ten atoms.", "run_times": ["r²SCAN and HSE06 on the channel's crystal in our DFT code (8 atoms): 9 s on 16 vCPUs (AMD EPYC).", "melt, quench and vibrations of the glass with PET-MAD, 6 runs (98 atoms): 900 to 1,981 s each on 4 vCPUs (AMD EPYC, Intel Xeon).", "r²SCAN relaxation of the glass in our DFT code, 6 runs (98 atoms): 135 to 507 s each on 16 vCPUs (AMD EPYC, Intel Xeon).", "levels of the glass in our DFT code, once with HSE06 and twice with dielectric-dependent PBE0, 6 runs (98 atoms): 205 to 414 s each on 16 vCPUs (AMD EPYC).", "melt and quench of the insulator on the channel with PET-MAD, 10 runs (227 atoms): 835 to 3,066 s each on 16 vCPUs (AMD EPYC, Intel Xeon).", "r²SCAN relaxation of the stack in our DFT code, 10 runs (227 atoms): 102 to 287 s each on 16 vCPUs (Intel Xeon)."]}